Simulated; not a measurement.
{"formula": "La2Rh3PdP4", "space_group": "P-4m2", "property": "electric field gradients and quadrupole couplings", "method": {"name": "r²SCAN", "program": "dft", "known_error": "In our tests on 74 crystals, none a known magnet or with a U, 83 quadrupole couplings lay typically 10% from the measured ones, but small ones can be far off, and in four salts with nearly degenerate d orbitals Fe's Mössbauer splittings were mostly 1.6 to 3 times too large."}, "notes": ["The gradients are for atoms at rest. Vzz is the tensor's principal value of largest size. A coupling is the size of eQVzz/h, for the isotope's tabulated quadrupole moment Q (Stone, IAEA, INDC(NDS)-0833, 2021). A site's number counts its element's sites in the structure's order.", "The gradients are those of the magnetic state, whose order, uneven filling of the orbitals or slight distortion can give a site a gradient or an asymmetry that the structure's symmetry forbids. Where it makes a site's atoms differ, the largest is given. An NQR line leaves out the hyperfine field of that order, which would split it."], "caution": "Some of these results are doubtful; see the notes after them.", "values": {"sites": {"La": {"Vzz_1e21_V_per_m2": -1.6, "asymmetry": 0.98, "isotope": "139La", "quadrupole_coupling_size_MHz": 7.97, "highest_NQR_line_MHz": 1.53}, "Rh1": {"Vzz_1e21_V_per_m2": -4.54, "asymmetry": 0.0}, "Rh2": {"Vzz_1e21_V_per_m2": -3.72, "asymmetry": 0.11}, "Pd": {"Vzz_1e21_V_per_m2": null}, "P1": {"Vzz_1e21_V_per_m2": -3.65, "asymmetry": 0.0}, "P2": {"Vzz_1e21_V_per_m2": -3.7, "asymmetry": 0.0}, "P3": {"Vzz_1e21_V_per_m2": -0.83, "asymmetry": 0.3}}}, "structure": {"cell": {"a": 4.252, "c": 9.529}, "sites": [["La", "2g", 0, 0.5, 0.2573], ["Rh", "1a", 0, 0, 0], ["Rh", "2g", 0, 0.5, 0.6074], ["Pd", "1b", 0.5, 0.5, 0], ["P", "1c", 0.5, 0.5, 0.5], ["P", "1d", 0, 0, 0.5], ["P", "2g", 0, 0.5, 0.8617]], "relaxed_in": "r²SCAN", "starting_structure": "a calculated one from the Alexandria database"}, "ground_state": {"method": "r²SCAN", "program": "dft", "energy_above_hull_meV_per_atom": 21, "magnetic_order": "ferromagnetic", "kind_of_order_is_decided_in_this_method": false}, "notes_on_the_results": {"notes": ["In 10²¹ V/m², Vzz comes out as +1.75 (asymmetry 0.00) at Pd. That isn't given as a value, since it's what is left of large parts that cancel, on which our codes have disagreed.", "At Rh1, Rh2, P1, P2 and P3, a coarser mesh of k-points may change the gradient by up to a quarter, or by 0.04 × 10²¹ V/m² where it is small.", "Where the asymmetry is near 1, Vzz's sign and axis say little.", "The remaining notes are on the crystal's structure and ground state.", "The magnetic order is undecided, since the lowest states are too close to rank with confidence. DFT often gives a metal weak moments that the real one lacks, so this one's may not be real."]}, "run_times": {"this_property": ["r²SCAN single point with electric field gradients, 2 runs (10 atoms, spin-polarised): 77 s (1,152 k-points) and 1.9 min (2,352 k-points) on 16 vCPUs (AMD EPYC)."]}}